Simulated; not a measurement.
{"formula": "YNiBi", "space_group": "P6_3mc", "property": "electric field gradients and quadrupole couplings", "method": {"name": "r²SCAN", "program": "our DFT code", "known_error": "In our tests on 74 crystals, 83 quadrupole couplings of various elements lay typically 10% from the measured ones, and within 25% four times in five, though small ones can be far off."}, "notes": ["The gradients are for atoms at rest. Vzz is the tensor's principal value of largest size. A coupling is the size of eQVzz/h, for the isotope's tabulated quadrupole moment Q (Stone, IAEA, INDC(NDS)-0833, 2021, and for Bi arXiv:2503.19488). The gradients are calculated with harder PAW data than usual, which can change the gradients at elements other than Bi by about a tenth.", "Spin–orbit coupling is left out, which can move the gradients at and beside Bi. In our tests it moved some heavy elements' by next to nothing, and Bi's in Bi₂Se₃ by over half.", "The gradient at Ni is less sure than the known error says. In our repeats of gradients over 0.3 × 10²¹ V/m² that passed our other checks, our DFT code's and VASP's sizes differed by over a quarter at 17 of 48 sites of Ni and 12 of 44 of Ir, against 4% of all others."], "caution": "Some of these results are doubtful; see the notes after them.", "values": {"sites": {"Y": {"Vzz_1e21_V_per_m2": 1.59, "asymmetry": 0.0}, "Ni": {"Vzz_1e21_V_per_m2": -1.11, "asymmetry": 0.0, "isotope": "61Ni", "quadrupole_coupling_size_MHz": 4.34, "highest_NQR_line_MHz": 2.17}, "Bi": {"Vzz_1e21_V_per_m2": 18.9, "asymmetry": 0.0, "Vzz_axis": "along c (towards a neighbouring Ni)", "isotope": "209Bi", "quadrupole_coupling_size_MHz": 192, "highest_NQR_line_MHz": 32.1}}}, "structure": {"cell": {"a": 4.492, "c": 7.476}, "sites": [["Y", "2a", 0, 0, 0], ["Ni", "2b", "1/3", "2/3", 0.1462], ["Bi", "2b", "1/3", "2/3", 0.7606]], "relaxed_in": "r²SCAN", "starting_structure": "a calculated one from the Open Quantum Materials Database"}, "ground_state": {"method": "r²SCAN", "program": "our DFT code", "energy_above_hull_meV_per_atom": 99, "magnetic_order": "none"}, "notes_on_the_results": {"notes": ["By Löwdin's projections, Bi's p orbital along the axis of Vzz holds 1.23 electrons, and the two across it 1.31 each on average. These counts move charge from anions to cations, so they compare only between sites with like neighbours, and to about 0.03 electron. In our tests an imbalance of under 0.2 electron followed the gradient poorly.", "At Y and Ni, a coarser mesh of k-points may change the gradient by up to a quarter, or by 0.04 × 10²¹ V/m² where it is small.", "The remaining notes are on the crystal's structure and ground state.", "The crystal lies 99 meV per atom above another structure of this formula, one from the Materials Project in space group F-43m."]}, "run_times": {"this_property": ["Our DFT code, r²SCAN single point with electric field gradients, 2 runs (6 atoms, 800 eV cutoff): 96 s (1,764 k-points) and 2.8 min (3,564 k-points) on 4 vCPUs (Intel Xeon).", "Our DFT code, r²SCAN single point (6 atoms, 847 k-points): 42 s on 4 vCPUs (Intel Xeon).", "Together these used 20 vCPU-minutes."]}}